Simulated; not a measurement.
{"formula": "LaNiP", "space_group": "I4_1md", "property": "Bader charges", "method": {"name": "r²SCAN, with Bader's analysis of the density", "program": "our DFT code", "known_error": "In our tests on over 100 crystals, our DFT code's and VASP's mean charges of an element differed by 0.01 e in the median, and by about 0.3 e at most, in perchlorates, where our DFT code's match a calculation with all the electrons."}, "notes": ["A Bader charge is not an oxidation state: in a salt it's usually smaller, and in an alloy it also counts how the atoms share the space.", "Our own script averages the atoms' charges, and gives any maximum of the density on a bond between two like atoms of a non-metal or metalloid to those atoms.", "Electrons between the atoms, as in an electride, count as an atom's unless the density has a maximum there."], "values": {"mean_charges_e": {"La": 1.55, "Ni": -0.32, "P": -1.23}, "mean_basin_volumes_Å3": {"La": 20.7, "Ni": 15.4, "P": 21.2}}, "structure": {"cell": {"a": 4.064, "c": 13.86}, "sites": [["La", "4a", 0, 0, 0], ["Ni", "4a", 0, 0, 0.412], ["P", "4a", 0, 0, 0.5818]], "relaxed_in": "r²SCAN", "starting_structure": "a calculated one from the Alexandria database"}, "ground_state": {"method": "r²SCAN", "program": "our DFT code", "energy_above_hull_meV_per_atom": 11, "magnetic_order": "none"}, "notes_on_the_results": {"notes": ["The remaining notes are on the crystal's structure and ground state.", "The crystal lies 11 meV per atom above another structure of this formula, in space group P6_3/mmc."]}, "run_times": {"this_property": ["Our DFT code, r²SCAN single point with Bader charges (6 atoms, 800 k-points): 21 s on 4 vCPUs (AMD EPYC)."]}}